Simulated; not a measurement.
{"formula": "Lu6Ge4O17", "space_group": "P2/c", "property": "surface energy and band edges", "of": {"face": "(1 0 -1)", "termination": "O, with Ge at 0.30 Å and Lu at 0.54 Å beneath it as cut"}, "method": {"name": "r²SCAN on a slab, with HSE06 for the band edges that are marked so", "program": "dft", "known_error": "In our tests on ten faces, ionisation energies were on average 0.4 eV off in HSE06 and 0.8 in r²SCAN, and up to 1.1 and 1.7 too low (MgO), and seven faces' affinities 0.3 and 0.4 eV off on average, and up to 0.9 and 1.2; the surface energy is untested."}, "notes": ["The band edges are the crystal's own, and leave out the face's states in the gap.", "The cut breaks 9.7 Lu–O (2.16 to 2.33 Å) and 2.4 Ge–O (1.75 Å) bonds per nm², for the two new faces together.", "The slab is bare and stoichiometric. A learned potential (PET-OMat) chose its cut and starting positions, from which r²SCAN relaxed it, with its middle held. A reconstruction may have been missed.", "The remaining notes are on the crystal's structure and ground state.", "The gap in r²SCAN is typically 20 to 30% too narrow, by our tests."], "caution": "Some of these results are doubtful; see the notes after them.", "values": {"surface_energy_J_per_m2": 1.31, "ionisation_energy_eV": 7.03, "electron_affinity_eV": 2.89, "ionisation_energy_hse06_eV": 7.91, "electron_affinity_hse06_eV": 2.53, "gap_at_face_eV": 3.28, "filled_surface_states_above_valence_top_eV": 0.59, "empty_surface_states_below_conduction_bottom_eV": 0.27, "tensile_surface_stress_averaged_over_directions_N_per_m": 0.8, "outer_atoms_move_out_from_slab_middle_A": {"O": 0.66}}, "structure": {"cell": {"a": 10.89, "b": 6.868, "c": 10.528, "beta": 111.58}, "sites": [["Lu", "4g", 0.073, 0.1617, 0.4266], ["Lu", "4g", 0.3304, 0.4053, 0.6946], ["Lu", "4g", 0.4515, 0.2533, 0.0256], ["Ge", "4g", 0.117, 0.3613, 0.8967], ["Ge", "4g", 0.2764, 0.0761, 0.229], ["O", "2e", 0, 0.5296, 0.25], ["O", "4g", 0.0549, 0.1558, 0.9488], ["O", "4g", 0.1286, 0.1426, 0.2482], ["O", "4g", 0.1461, 0.4477, 0.5128], ["O", "4g", 0.2573, 0.1122, 0.6119], ["O", "4g", 0.2597, 0.3239, 0.8623], ["O", "4g", 0.344, 0.2764, 0.1722], ["O", "4g", 0.4005, 0.0222, 0.3872], ["O", "4g", 0.4855, 0.4229, 0.6126]], "relaxed_in": "r²SCAN", "starting_structure": "a measured one from the Crystallography Open Database", "slab": {"atoms": 162, "thickness_A": 26.6, "surface_cell": {"a": 6.87, "b": 12.05, "gamma": 90.0}}}, "ground_state": {"method": "r²SCAN", "program": "dft", "energy_above_hull_meV_per_atom": 14, "magnetic_order": "none"}, "notes_on_the_results": {"notes": ["Relaxing forms new Ge–O bonds of 1.88 Å in place of severed ones.", "It moves O atoms by up to 1.5 Å, so the values are of a face that has rearranged, and may no longer end as it was cut.", "Another cut of this face gives 1.32 J/m²."]}, "run_times": {"this_property": ["The learned potential PET-OMat, first guess at the structure, which DFT may not use (54 atoms): 11 s on 4 vCPUs (Intel Xeon).", "The learned potential PET-OMat, screening and relaxations of candidate slabs, 4 runs: from 3.1 min (at most 128 atoms, 1 face) to 18 min (at most 128 atoms, 10 faces) on 16 vCPUs, summing to 34 min.", "r²SCAN relaxation in a fixed cell, 2 runs (108 atoms, cell with vacuum): 97 s (3 k-points, 9 steps) and 2.0 min (6 k-points, 7 steps) on 16 vCPUs (AMD EPYC).", "r²SCAN relaxation in a fixed cell (108 atoms, 6 k-points, cell with vacuum, 8 steps): 6 s on one H100 GPU.", "r²SCAN single point, 3 runs: from 11 s (54 atoms, 18 k-points) to 46 s (108 atoms, 3 k-points, cell with vacuum) on 16 vCPUs (AMD EPYC), summing to 71 s.", "r²SCAN single point, 3 runs: from 45 s (54 atoms, 18 k-points) to 3.3 min (108 atoms, 6 k-points, cell with vacuum) on 4 vCPUs, summing to 6.2 min.", "r²SCAN relaxation in a fixed cell, 5 runs (cell with vacuum): from 98 s (108 atoms, 6 k-points, 6 steps) to 3.5 min (162 atoms, 6 k-points, 6 steps) on 16 vCPUs (AMD EPYC), summing to 12 min.", "r²SCAN single point, 9 runs (cell with vacuum): from 21 s (108 atoms, 2 k-points) to 2.2 min (162 atoms, 6 k-points) on 16 vCPUs (AMD EPYC), summing to 9.6 min.", "r²SCAN single point with band energies, 6 runs: from 12 s (54 atoms, 12 k-points, bands at 1 k-point) to 4.8 min (162 atoms, 6 k-points, bands at 17 k-points, cell with vacuum) on 16 vCPUs (AMD EPYC), summing to 17 min.", "HSE06 single point with band energies (54 atoms, 12 k-points, bands at 2 k-points): 74 s on 32 vCPUs (AMD EPYC).", "HSE06 single point, 4 runs (108 atoms, cell with vacuum): from 2.2 min (2 k-points) to 5.5 min (4 k-points) on 16 vCPUs (AMD EPYC), summing to 14 min.", "Together these used 25 vCPU-hours and 6 s of an H100.", "These runs were for 4 cuts of its faces together."]}}